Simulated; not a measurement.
{"formula": "Zn2Ga3", "space_group": "C2/m", "property": "orbital make-up of the electronic states", "method": {"name": "r²SCAN, with Löwdin's projections of the states", "program": "our DFT code", "known_error": "In our tests on 61 crystals, our DFT code and VASP agreed within 0.05 eV on a centre and 1 point on a share nine times in ten, but another choice of orbitals often changes a share by 10 to 60% of itself, and typically moves a centre by 0.1 eV, or by 0.3 for an early metal's d and 0.7 for a metal's p."}, "notes": ["Our DFT code projects the states on free atoms' orbitals, made orthogonal by Löwdin's method, and our own script averages over energy, so counts and shares are approximate.", "A shell's centre is the mean energy of the middle 80% of its filled states, over all its element's atoms, and its marks are the means around their 10% and 90% points. Its count includes its share of the bonds, so a formally empty shell has one too.", "In our tests against measurement (in arXiv:1505.05245 and arXiv:2007.11150), r²SCAN put the d states of Zn and Cd 1.6 to 3.2 eV too high.", "Energies are from the Fermi level, and states are counted down to −17 eV. A shell may have gaps between its marks, so its centre is a mean and needn't be a level. Weight in a distant band can pull a mark far out, and the centre too.", "Densities of states are of both spins, and are converged to about 5%, except beside narrow peaks and in dips. Those at the Fermi level are averaged over about 0.1 eV, so beside a steep edge they take in its tail.", "The rest of the states lies in shells that aren't named, such as most elements' outer s, or in no orbital, as between the atoms. Most metals' empty p shells aren't projected on, so their neighbours' counts and shares take in part of that weight."], "caution": "The crystal's structure or ground state is in some doubt; see the notes after the results.", "structure": {"cell": {"a": 10.189, "b": 2.651, "c": 7.417, "beta": 124.77}, "sites": [["Zn", "4i", 0.205, 0, 0.8127], ["Ga", "2a", 0, 0, 0], ["Ga", "4i", 0.4023, 0, 0.5872]], "relaxed_in": "r²SCAN", "starting_structure": "a calculated one from the Alexandria database"}, "values": {"filled_shells": {"Zn 3d": {"electrons_per_atom": 10.0, "centre_eV": -7.9, "lower_mark_eV": -8.4, "upper_mark_eV": -7.4}, "Ga 4s": {"electrons_per_atom": 1.3, "centre_eV": -5.86, "lower_mark_eV": -10.4, "upper_mark_eV": -1.2}, "Ga 4p": {"electrons_per_atom": 2.3, "centre_eV": -4.45, "lower_mark_eV": -9.3, "upper_mark_eV": -0.8}}, "states_at_the_fermi_level_per_eV_per_atom": 0.33, "mean_states_per_eV_per_atom_in_ranges_from_the_fermi_level": {"−1.5 to 0 eV": 0.3, "−0.3 to 0 eV": 0.31, "0 to 0.3 eV": 0.34, "0 to 1.5 eV": 0.34}, "shares_at_the_fermi_level_percent": {"Ga 4p": 51, "Ga 4s": 23, "Zn 3d": 1, "the rest": 25}, "states_at_the_fermi_level_per_eV_per_atom_of_its_element": {"Zn 3d": 0.011, "Ga 4s": 0.13, "Ga 4p": 0.28}}, "ground_state": {"method": "r²SCAN", "program": "our DFT code", "energy_above_hull_meV_per_atom": 112, "magnetic_order": "none"}, "notes_on_the_results": {"notes": ["Within 1.5 eV of the Fermi level the density of states, per eV and atom and averaged over about 0.1 eV, is highest (0.35) at +1.35 eV. Within 1.5 eV of the Fermi level it is lowest (0.29) at −0.80 eV.", "The remaining notes are on the crystal's structure and ground state.", "Another structure of this formula, one from Alexandria in space group C2/m too, with much the same sites, lies 11 meV per atom below the crystal."]}, "run_times": {"this_property": ["Our DFT code, r²SCAN single point with density of states (5 atoms, 14×14×14 k-mesh, 26×26×26 k-mesh for the density of states): 75 s on 16 vCPUs (AMD EPYC)."]}}